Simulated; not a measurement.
{"material": "GdB₆ on Si(111)", "family": "metallic compounds on silicon and germanium", "design": {"semiconductor": "Si", "face": "(111)", "contact": "GdB6"}, "name": "GdB₆ on Si(111)", "semiconductor": "Si", "semiconductor_face": "(111)", "contact": "GdB6", "contact_structure": "relaxed from COD 1009053", "contact_space_group": "Pm-3m", "spin": "none, so any magnetic order is left out", "terminating_element": null, "segregated_element": null, "method": "Periodic cells of alternating semiconductor and contact, each with two interfaces and its own orientation of the contact, which takes the strain. The learned potential PET-MAD chose each cell's endings and arrangement. Our DFT code then relaxed all but the semiconductor's middle in r²SCAN (PAW, 480 eV). A barrier joins r²SCAN's Fermi level to the bulk's HSE06 band edges through the electrostatic potential in that middle, with spin–orbit coupling in the valence edge. It and the interface energy are means of the cell's two interfaces. The interface energy is against the bulk semiconductor and the strained contact, whose strain energy is the learned potential's, at the chemical potentials given, which are in the middle of any range that is left free, and against the pure element for any added atoms. That with no reservoir has each cell at the potentials that favour it least, of those that the two crystals allow. A relaxation has settled once its forces are under 0.12 eV/Å and the next step promises under 0.03 eV, or once they are under 0.35 eV/Å and two steps have gained under 0.03 eV.", "check_against_measurements": {"summary": "This method failed its comparison with measurements on such contacts. Against published barriers of 12 compound contacts on Si and Ge, half of them sputtered nitrides and most with one reading, it was 0.30 eV off (root mean square). The difference between two contacts was 0.36 eV off, which is worse than the 0.26 eV of predicting none, and had the right sign in only 7 of 18 pairs that differ by 0.2 eV or more. Three of the nitrides, including the worst miss, had an amorphous layer at the interface, which the calculation lacks, but it fails without them too. SiGe and interface energies are unchecked. So these values are this method's, and aren't known to be a real contact's.", "properties": {}}, "known_limit": "Where our DFT code holds a lanthanide's 4f shell in the core, it uses pslibrary's PAW files with an added f projector. That projector was set by agreement with VASP, so a repeat in VASP isn't wholly independent.", "notes": ["the 4f electrons of Gd are held in the core, as for a trivalent atom", "every interface is clean and at 0 K; the search lets the outer 3 to 4 Å of each crystal mix, which for a reactive metal can take up most or all of the contact, as that may be only 11 Å thick", "the search is short and can miss the lowest arrangement, and the barriers have no image lowering or band bending", "the k-mesh is shifted to leave out the zone's centre, so states at a band's very edge aren't sampled; a negative barrier means that the Fermi level lies in the band, and its size is rough", "VASP supplied the band edges' small steps from the k-mesh to the true extrema, and the spin–orbit shift", "the learned potential was given Y in place of Gd"], "caution": "Some of these results are doubtful; see the notes after them.", "electron_barrier_eV": 0.56, "hole_barrier_eV": 0.56, "hse06_band_gap_eV": 1.12, "interface_energy_J_per_m2": 1.49, "interface_energy_with_no_reservoir_J_per_m2": 1.53, "values_are": "means over the cells", "cells_without_a_result": 0, "barrier_standard_error_eV": 0.08, "barrier_standard_error_is": "from the 0.14 eV by which such a contact's cells usually scatter", "chemical_potentials_against_the_elements_eV": {"Si": 0.0, "Gd": -1.75, "B": -0.29}, "cells": [{"contact_face": "(111)", "contact_strains_percent": [-0.4, -0.4], "area_angstrom2": 115.3, "formula": "B142Gd24Si144", "electron_barrier_eV": 0.62, "hole_barrier_eV": 0.5, "interface_energy_J_per_m2": 1.54, "k_mesh": [4, 4, 1], "largest_force_eV_per_angstrom": 0.204, "relaxation_settled": false, "thickest_mixed_layer_angstrom": 0.0, "contact_atoms": 166, "contact_atoms_over_3.6_angstrom_from_the_semiconductors": 112, "structure_from_the_learned_potential": {"lattice_angstrom": [[11.539, 0.0, 0.0], [-5.77, 9.993, 0.0], [-0.766, -1.562, 39.489]], "species": ["B", "B", "B", "B", "B", "B", "B", "B", "B", "B", "B", "B", "Gd", "Gd", "Gd", "Gd", "B", "B", "B", "B", "B", "B", "B", "B", "B", "B", "B", "B", "B", "B", "B", "B", "B", "B", "B", "B", "B", "B", "B", "B", "Gd", "Gd", "Gd", "Gd", "B", "B", "B", "B", "B", "B", "B", "B", "B", "B", "B", "Si", "Si", "Si", "Si", "Si", "Si", "Si", "Si", "Si", "Si", "Si", "Si", "Si", "Si", "Si", "Si", "Si", "Si", "Si", "Si", "Si", "Si", "Si", "Si", "Si", "Si", "Si", "Si", "Si", "Si", "Si", "Si", "Si", "Si", "Si", "Si", "Si", "Si", "Si", "Si", "Si", "Si", "Si", "Si", "Si", "Si", "Si", "Si", "Si", "Si", "Si", "Si", "Si", "Si", "Si", "Si", "Si", "Si", "Si", "Si", "Si", "Si", "Si", "Si", "Si", "Si", "Si", "Si", "Si", "Si", "Si", "Si", "Si", "Si", "Si", "Si", "Si", "Si", "Si", "Si", "Si", "Si", "Si", "Si", "Si", "Si", "Si", "Si", "Si", "Si", "Si", "Si", "Si", "Si", "Si", "Si", "Si", "Si", "Si", "Si", "Si", "Si", "Si", "Si", "Si", "Si", "Si", "Si", "Si", "Si", "Si", "Si", "Si", "Si", "Si", "Si", "Si", "Si", "Si", "Si", "Si", "Si", "Si", "Si", "Si", "Si", "Si", "Si", "Si", "Si", "Si", "Si", "Si", "Si", "Si", "Si", "Si", "Si", "Si", "Si", "Si", "Si", "Si", "Si", "B", "B", "B", "B", "B", "B", "B", "B", "B", "B", "B", "Gd", "Gd", "Gd", "Gd", "B", "B", "B", "B", "B", "B", "B", "B", "B", "B", "B", "B", "B", "B", "B", "B", "B", "B", "B", "B", "B", "B", "B", "B", "Gd", "Gd", "Gd", "Gd", "B", "B", "B", "B", "B", "B", "B", "B", "B", "B", "B", "B", "B", "B", "B", "B", "B", "B", "B", "B", "B", "B", "B", "B", "Gd", "Gd", "Gd", "Gd", "B", "B", "B", "B", "B", "B", "B", "B", "B", "B", "B", "B", "B", "B", "B", "B", "B", "B", "B", "B", "B", "B", "B", "B", "Gd", "Gd", "Gd", "Gd", "B", "B", "B", "B", "B", "B", "B", "B", "B", "B", "B", "B"], "cartesian_positions_angstrom": [[2.912, 6.697, -16.746], [7.822, 5.212, -16.724], [0.076, 1.67, -16.734], [2.077, 5.175, -16.734], [-2.859, 6.714, -16.715], [1.181, 6.66, -16.723], [10.729, 0.157, -16.692], [6.919, 6.701, -16.692], [9.884, 1.696, -16.678], [4.123, 1.68, -16.64], [4.999, 0.138, -16.59], [5.896, 1.684, -16.565], [-3.604, 9.422, -16.266], [-0.742, 4.493, -16.17], [5.063, 4.424, -16.078], [2.041, 9.68, -15.717], [1.208, 2.377, -15.816], [2.933, 2.376, -15.785], [7.916, 3.934, -15.754], [4.009, 7.355, -15.751], [4.905, 8.822, -15.73], [-1.696, 7.292, -15.741], [2.074, 3.875, -15.764], [5.74, 7.311, -15.718], [-0.803, 8.752, -15.666], [8.839, 2.47, -15.684], [0.048, 7.231, -15.694], [7.077, 2.433, -15.635], [2.045, 1.85, -14.39], [-0.936, 6.567, -14.329], [8.912, 3.67, -14.317], [1.145, 3.348, -14.345], [2.941, 3.333, -14.334], [3.969, 8.369, -14.284], [4.8, 6.798, -14.284], [5.717, 8.271, -14.255], [7.152, 3.509, -14.229], [0.073, 8.211, -14.225], [8.026, 2.03, -14.208], [-1.674, 8.175, -14.222], [2.159, 6.138, -14.13], [7.732, 6.242, -14.028], [10.887, 0.928, -14.035], [4.754, 0.975, -13.925], [2.049, 0.397, -13.73], [-2.912, 9.002, -13.523], [-1.374, 4.931, -13.535], [5.838, 4.118, -13.498], [-4.565, 9.018, -13.514], [4.867, 5.402, -13.375], [-0.115, 3.774, -13.332], [4.185, 3.758, -13.323], [1.121, 9.13, -13.211], [7.838, 0.708, -13.202], [2.913, 9.14, -13.193], [-1.878, 5.406, -11.554], [-0.062, 2.512, -11.542], [3.879, 2.541, -11.487], [-3.81, 8.856, -11.482], [5.764, 5.428, -11.451], [7.712, 1.85, -11.401], [0.187, 8.93, -11.396], [3.754, 8.886, -11.368], [1.861, 5.622, -11.355], [3.91, 0.128, -10.819], [-0.009, 0.108, -10.809], [7.727, 6.591, -10.749], [-0.089, 6.691, -10.625], [1.893, 3.42, -10.587], [3.862, 6.638, -10.609], [9.487, 3.25, -10.591], [5.906, 3.227, -10.575], [1.966, 9.867, -10.214], [3.865, 0.047, -8.372], [0.013, 0.042, -8.37], [-3.835, 6.656, -8.331], [-0.041, 6.669, -8.27], [1.918, 3.338, -8.242], [9.588, 3.313, -8.245], [3.884, 6.656, -8.252], [5.816, 3.318, -8.225], [1.938, 9.955, -7.971], [5.794, 7.806, -7.508], [-1.937, 7.815, -7.503], [1.935, 1.113, -7.496], [-0.02, 4.444, -7.472], [3.868, 4.433, -7.47], [7.706, 4.458, -7.452], [5.755, 1.11, -7.432], [9.658, 1.11, -7.433], [1.923, 7.696, -7.43], [7.693, 4.442, -5.104], [5.77, 7.773, -5.104], [9.616, 1.11, -5.104], [0.0, 4.442, -5.104], [-1.923, 7.773, -5.104], [1.923, 1.11, -5.104], [3.846, 4.442, -5.104], [1.923, 7.773, -5.104], [5.77, 1.11, -5.104], [-1.923, 5.552, -4.318], [-3.846, 8.883, -4.318], [0.0, 2.221, -4.318], [1.923, 5.552, -4.318], [0.0, 8.883, -4.318], [3.846, 2.221, -4.318], [5.77, 5.552, -4.318], [3.846, 8.883, -4.318], [7.693, 2.221, -4.318], [-1.923, 5.552, -1.963], [-3.846, 8.883, -1.963], [0.0, 2.221, -1.963], [1.923, 5.552, -1.963], [0.0, 8.883, -1.963], [3.846, 2.221, -1.963], [5.77, 5.552, -1.963], [3.846, 8.883, -1.963], [7.693, 2.221, -1.963], [0.0, 6.662, -1.178], [-1.923, 9.993, -1.178], [1.923, 3.331, -1.178], [3.846, 6.662, -1.178], [1.923, 9.993, -1.178], [5.77, 3.331, -1.178], [-3.846, 6.662, -1.178], [0.0, 0.0, -1.178], [-1.923, 3.331, -1.178], [0.0, 6.662, 1.178], [-1.923, 9.993, 1.178], [1.923, 3.331, 1.178], [3.846, 6.662, 1.178], [1.923, 9.993, 1.178], [5.77, 3.331, 1.178], [-3.846, 6.662, 1.178], [5.77, 9.993, 1.178], [-1.923, 3.331, 1.178], [1.923, 7.773, 1.963], [5.77, 1.11, 1.963], [3.846, 4.442, 1.963], [5.77, 7.773, 1.963], [9.616, 1.11, 1.963], [7.693, 4.442, 1.963], [-1.923, 7.773, 1.963], [1.923, 1.11, 1.963], [0.0, 4.442, 1.963], [1.923, 7.773, 4.318], [5.77, 1.11, 4.318], [3.846, 4.442, 4.318], [5.77, 7.773, 4.318], [9.616, 1.11, 4.318], [7.693, 4.442, 4.318], [-1.923, 7.773, 4.318], [1.923, 1.11, 4.318], [0.0, 4.442, 4.318], [3.846, 8.883, 5.104], [7.693, 2.221, 5.104], [5.77, 5.552, 5.104], [-3.846, 8.883, 5.104], [0.0, 2.221, 5.104], [-1.923, 5.552, 5.104], [0.0, 8.883, 5.104], [3.846, 2.221, 5.104], [1.923, 5.552, 5.104], [0.064, 2.186, 7.43], [-1.915, 5.567, 7.432], [7.671, 2.187, 7.433], [5.746, 5.549, 7.452], [-3.851, 8.861, 7.469], [3.852, 2.244, 7.47], [-0.01, 8.875, 7.496], [1.893, 5.59, 7.503], [3.805, 8.881, 7.51], [-1.899, 3.303, 7.972], [7.679, 6.614, 8.221], [5.756, 9.961, 8.25], [5.798, 3.346, 8.244], [3.84, 0.01, 8.236], [1.936, 3.375, 8.268], [3.847, 6.652, 8.335], [7.648, 0.012, 8.369], [-0.05, 6.671, 8.377], [-1.834, 3.232, 10.218], [7.709, 6.494, 10.569], [5.9, 3.404, 10.59], [-5.752, 9.974, 10.606], [3.779, 0.072, 10.58], [1.944, 3.429, 10.622], [3.885, 6.608, 10.753], [7.594, 0.073, 10.807], [-0.152, 6.676, 10.827], [1.895, 1.206, 11.358], [9.66, 1.19, 11.366], [8.003, 4.239, 11.398], [-0.132, 4.304, 11.4], [5.879, 7.724, 11.451], [1.924, 7.744, 11.486], [-2.229, 7.908, 11.486], [5.539, 1.308, 11.534], [3.949, 4.336, 11.555], [9.862, 2.035, 13.192], [8.928, 3.544, 13.195], [-0.773, 3.582, 13.211], [4.472, 1.98, 13.317], [-3.427, 8.236, 13.313], [6.336, 8.455, 13.378], [2.168, 8.457, 13.507], [6.983, 6.98, 13.495], [4.108, 3.65, 13.528], [1.353, 7.016, 13.53], [0.553, 8.41, 13.716], [-1.293, 6.352, 13.929], [7.243, 1.055, 14.01], [4.232, 6.423, 14.034], [1.294, 1.198, 14.135], [1.454, 5.526, 14.219], [7.697, 4.043, 14.211], [0.546, 4.034, 14.226], [6.854, 5.538, 14.226], [3.436, 9.164, 14.262], [5.17, 9.219, 14.291], [10.0, 0.734, 14.286], [-2.439, 9.104, 14.324], [4.215, 0.674, 14.33], [5.83, 4.102, 14.315], [2.474, 4.087, 14.327], [-0.707, 9.142, 14.372], [7.823, 5.067, 15.632], [6.906, 3.563, 15.681], [1.412, 3.57, 15.695], [0.52, 5.066, 15.662], [4.269, 8.666, 15.733], [2.232, 5.111, 15.737], [3.299, 0.134, 15.755], [10.86, 0.196, 15.749], [9.14, 0.154, 15.732], [6.105, 5.096, 15.754], [-1.596, 8.632, 15.775], [5.03, 0.135, 15.794], [-1.68, 3.083, 15.715], [-4.372, 7.856, 16.075], [4.172, 2.928, 16.166], [1.5, 7.97, 16.251], [-2.485, 5.726, 16.557], [-0.693, 5.73, 16.587], [-1.592, 7.251, 16.63], [7.042, 2.27, 16.67], [4.222, 7.339, 16.708], [7.958, 0.773, 16.682], [3.316, 5.825, 16.717], [1.338, 2.303, 16.726], [6.204, 0.76, 16.716], [2.175, 0.782, 16.728], [0.44, 0.818, 16.74], [5.051, 5.813, 16.736], [-0.722, 6.731, 18.03], [2.189, 1.782, 18.137], [5.064, 6.812, 18.135], [7.949, 1.793, 18.081], [-2.463, 6.724, 18.028], [0.457, 1.81, 18.136], [3.326, 6.825, 18.121], [6.224, 1.776, 18.116], [-1.595, 5.224, 18.006], [1.317, 0.293, 18.134], [4.176, 5.305, 18.135], [7.093, 0.279, 18.114], [4.261, 9.716, 18.509], [7.093, 4.598, 18.418], [-1.548, 9.652, 18.487], [1.284, 4.624, 18.471], [6.239, 7.468, 19.04], [9.086, 2.449, 19.027], [0.403, 7.438, 19.002], [3.345, 2.424, 19.063], [-3.566, 7.434, 19.017], [-0.721, 2.453, 19.043], [2.15, 7.458, 19.031], [5.075, 2.441, 19.054], [-4.42, 8.954, 19.05], [-1.594, 3.937, 19.005], [1.283, 8.946, 19.045], [4.186, 3.941, 19.041], [-3.538, 8.441, 20.462], [-0.738, 3.455, 20.437], [2.14, 8.428, 20.455], [5.055, 3.452, 20.454], [6.246, 8.456, 20.452], [9.072, 3.468, 20.434], [0.42, 8.427, 20.454], [3.331, 3.435, 20.457], [7.097, 6.958, 20.442], [9.939, 1.949, 20.449], [1.27, 6.931, 20.418], [4.224, 1.934, 20.492], [7.139, 1.337, 21.049], [4.12, 6.306, 20.989], [1.362, 1.341, 20.968], [-1.524, 6.28, 21.05], [3.295, 9.098, 21.395], [6.182, 4.146, 21.373], [-2.391, 9.092, 21.446], [0.425, 4.105, 21.351], [5.055, 9.093, 21.363], [7.916, 4.152, 21.359], [-0.656, 9.094, 21.476], [2.164, 4.116, 21.351], [9.949, 0.6, 21.362], [7.041, 5.645, 21.376], [4.259, 0.608, 21.46], [1.271, 5.608, 21.346]]}, "structure_relaxed_in_r2scan": {"lattice_angstrom": [[11.539, 0.0, 0.0], [-5.77, 9.993, 0.0], [-0.794, -1.579, 39.598]], "species": ["B", "B", "B", "B", "B", "B", "B", "B", "B", "B", "B", "B", "Gd", "Gd", "Gd", "Gd", "B", "B", "B", "B", "B", "B", "B", "B", "B", "B", "B", "B", "B", "B", "B", "B", "B", "B", "B", "B", "B", "B", "B", "B", "Gd", "Gd", "Gd", "Gd", "B", "B", "B", "B", "B", "B", "B", "B", "B", "B", "B", "Si", "Si", "Si", "Si", "Si", "Si", "Si", "Si", "Si", "Si", "Si", "Si", "Si", "Si", "Si", "Si", "Si", "Si", "Si", "Si", "Si", "Si", "Si", "Si", "Si", "Si", "Si", "Si", "Si", "Si", "Si", "Si", "Si", "Si", "Si", "Si", "Si", "Si", "Si", "Si", "Si", "Si", "Si", "Si", "Si", "Si", "Si", "Si", "Si", "Si", "Si", "Si", "Si", "Si", "Si", "Si", "Si", "Si", "Si", "Si", "Si", "Si", "Si", "Si", "Si", "Si", "Si", "Si", "Si", "Si", "Si", "Si", "Si", "Si", "Si", "Si", "Si", "Si", "Si", "Si", "Si", "Si", "Si", "Si", "Si", "Si", "Si", "Si", "Si", "Si", "Si", "Si", "Si", "Si", "Si", "Si", "Si", "Si", "Si", "Si", "Si", "Si", "Si", "Si", "Si", "Si", "Si", "Si", "Si", "Si", "Si", "Si", "Si", "Si", "Si", "Si", "Si", "Si", "Si", "Si", "Si", "Si", "Si", "Si", "Si", "Si", "Si", "Si", "Si", "Si", "Si", "Si", "Si", "Si", "Si", "Si", "Si", "Si", "Si", "Si", "Si", "Si", "Si", "Si", "B", "B", "B", "B", "B", "B", "B", "B", "B", "B", "B", "Gd", "Gd", "Gd", "Gd", "B", "B", "B", "B", "B", "B", "B", "B", "B", "B", "B", "B", "B", "B", "B", "B", "B", "B", "B", "B", "B", "B", "B", "B", "Gd", "Gd", "Gd", "Gd", "B", "B", "B", "B", "B", "B", "B", "B", "B", "B", "B", "B", "B", "B", "B", "B", "B", "B", "B", "B", "B", "B", "B", "B", "Gd", "Gd", "Gd", "Gd", "B", "B", "B", "B", "B", "B", "B", "B", "B", "B", "B", "B", "B", "B", "B", "B", "B", "B", "B", "B", "B", "B", "B", "B", "Gd", "Gd", "Gd", "Gd", "B", "B", "B", "B", "B", "B", "B", "B", "B", "B", "B", "B"], "cartesian_positions_angstrom": [[2.926, 6.715, -16.752], [7.855, 5.223, -16.745], [0.082, 1.686, -16.751], [2.084, 5.196, -16.747], [-2.827, 6.732, -16.738], [1.197, 6.686, -16.738], [10.73, 0.176, -16.726], [6.946, 6.709, -16.72], [9.891, 1.711, -16.718], [4.143, 1.694, -16.666], [5.024, 0.167, -16.612], [5.919, 1.712, -16.599], [-3.749, 9.443, -16.287], [-0.82, 4.597, -16.292], [4.93, 4.522, -16.096], [2.024, 9.672, -15.699], [1.21, 2.385, -15.811], [2.943, 2.377, -15.795], [7.952, 3.943, -15.763], [4.035, 7.355, -15.744], [4.932, 8.845, -15.744], [-1.674, 7.321, -15.748], [2.077, 3.888, -15.774], [5.773, 7.331, -15.741], [-0.791, 8.786, -15.656], [8.862, 2.476, -15.695], [0.065, 7.255, -15.691], [7.1, 2.454, -15.64], [2.062, 1.864, -14.394], [-0.92, 6.592, -14.328], [8.928, 3.67, -14.316], [1.16, 3.354, -14.339], [2.948, 3.344, -14.342], [4.002, 8.388, -14.295], [4.85, 6.824, -14.277], [5.752, 8.306, -14.271], [7.178, 3.507, -14.23], [0.091, 8.235, -14.224], [8.041, 2.015, -14.228], [-1.65, 8.196, -14.215], [2.196, 6.165, -14.104], [7.75, 6.251, -14.063], [10.833, 0.97, -14.056], [4.78, 1.074, -13.934], [2.075, 0.432, -13.679], [-2.883, 9.02, -13.5], [-1.36, 4.948, -13.54], [5.855, 4.125, -13.509], [-4.543, 9.046, -13.494], [4.882, 5.42, -13.368], [-0.1, 3.806, -13.325], [4.197, 3.786, -13.343], [1.146, 9.138, -13.213], [7.85, 0.694, -13.211], [2.939, 9.133, -13.191], [-1.879, 5.389, -11.545], [-0.068, 2.502, -11.503], [3.824, 2.556, -11.466], [-3.812, 8.886, -11.455], [5.763, 5.447, -11.428], [7.705, 1.826, -11.382], [0.192, 8.911, -11.39], [3.754, 8.87, -11.356], [1.844, 5.591, -11.33], [3.934, 0.141, -10.814], [-0.029, 0.102, -10.785], [7.741, 6.612, -10.754], [-0.085, 6.676, -10.626], [1.863, 3.429, -10.522], [3.84, 6.628, -10.596], [9.469, 3.236, -10.58], [5.884, 3.219, -10.593], [1.963, 9.854, -10.21], [3.861, 0.028, -8.365], [0.009, 0.025, -8.346], [-3.839, 6.647, -8.328], [-0.046, 6.664, -8.272], [1.902, 3.32, -8.198], [9.576, 3.308, -8.237], [3.863, 6.642, -8.244], [5.81, 3.313, -8.241], [1.93, 9.952, -7.969], [5.78, 7.782, -7.512], [-1.941, 7.799, -7.499], [1.932, 1.092, -7.482], [-0.035, 4.444, -7.469], [3.861, 4.42, -7.469], [7.693, 4.455, -7.449], [5.746, 1.11, -7.437], [9.651, 1.107, -7.432], [1.91, 7.694, -7.429], [7.693, 4.442, -5.104], [5.77, 7.773, -5.104], [9.616, 1.11, -5.104], [0.0, 4.442, -5.104], [-1.923, 7.773, -5.104], [1.923, 1.11, -5.104], [3.846, 4.442, -5.104], [1.923, 7.773, -5.104], [5.77, 1.11, -5.104], [-1.923, 5.552, -4.318], [-3.846, 8.883, -4.318], [0.0, 2.221, -4.318], [1.923, 5.552, -4.318], [0.0, 8.883, -4.318], [3.846, 2.221, -4.318], [5.77, 5.552, -4.318], [3.846, 8.883, -4.318], [7.693, 2.221, -4.318], [-1.923, 5.552, -1.963], [-3.846, 8.883, -1.963], [0.0, 2.221, -1.963], [1.923, 5.552, -1.963], [0.0, 8.883, -1.963], [3.846, 2.221, -1.963], [5.77, 5.552, -1.963], [3.846, 8.883, -1.963], [7.693, 2.221, -1.963], [0.0, 6.662, -1.178], [-1.923, 9.993, -1.178], [1.923, 3.331, -1.178], [3.846, 6.662, -1.178], [1.923, 9.993, -1.178], [5.77, 3.331, -1.178], [-3.846, 6.662, -1.178], [0.0, 0.0, -1.178], [-1.923, 3.331, -1.178], [0.0, 6.662, 1.178], [-1.923, 9.993, 1.178], [1.923, 3.331, 1.178], [3.846, 6.662, 1.178], [1.923, 9.993, 1.178], [5.77, 3.331, 1.178], [-3.846, 6.662, 1.178], [5.77, 9.993, 1.178], [-1.923, 3.331, 1.178], [1.923, 7.773, 1.963], [5.77, 1.11, 1.963], [3.846, 4.442, 1.963], [5.77, 7.773, 1.963], [9.616, 1.11, 1.963], [7.693, 4.442, 1.963], [-1.923, 7.773, 1.963], [1.923, 1.11, 1.963], [0.0, 4.442, 1.963], [1.923, 7.773, 4.318], [5.77, 1.11, 4.318], [3.846, 4.442, 4.318], [5.77, 7.773, 4.318], [9.616, 1.11, 4.318], [7.693, 4.442, 4.318], [-1.923, 7.773, 4.318], [1.923, 1.11, 4.318], [0.0, 4.442, 4.318], [3.846, 8.883, 5.104], [7.693, 2.221, 5.104], [5.77, 5.552, 5.104], [-3.846, 8.883, 5.104], [0.0, 2.221, 5.104], [-1.923, 5.552, 5.104], [0.0, 8.883, 5.104], [3.846, 2.221, 5.104], [1.923, 5.552, 5.104], [0.082, 2.194, 7.427], [-1.91, 5.57, 7.435], [7.682, 2.188, 7.433], [5.765, 5.561, 7.448], [-3.829, 8.86, 7.467], [3.867, 2.248, 7.466], [0.02, 8.863, 7.48], [1.912, 5.581, 7.497], [3.836, 8.878, 7.509], [-1.885, 3.304, 7.968], [7.693, 6.621, 8.243], [5.784, 9.969, 8.239], [5.811, 3.357, 8.231], [3.875, 0.01, 8.194], [1.952, 3.373, 8.271], [3.859, 6.65, 8.327], [7.672, 0.005, 8.351], [-0.032, 6.662, 8.364], [-1.815, 3.226, 10.207], [7.746, 6.509, 10.593], [5.932, 3.419, 10.571], [-5.725, 9.985, 10.588], [3.809, 0.103, 10.515], [1.962, 3.414, 10.624], [3.88, 6.599, 10.751], [7.63, 0.079, 10.79], [-0.17, 6.658, 10.81], [1.944, 1.198, 11.332], [9.688, 1.185, 11.357], [8.032, 4.233, 11.379], [-0.115, 4.289, 11.39], [5.875, 7.733, 11.427], [1.906, 7.739, 11.454], [-2.198, 7.968, 11.466], [5.567, 1.321, 11.498], [3.973, 4.328, 11.544], [9.872, 2.029, 13.189], [8.95, 3.55, 13.211], [-0.78, 3.582, 13.217], [4.455, 2.0, 13.323], [-3.441, 8.252, 13.332], [6.332, 8.478, 13.366], [2.14, 8.46, 13.494], [6.977, 6.994, 13.511], [4.091, 3.662, 13.541], [1.329, 7.013, 13.5], [0.52, 8.417, 13.676], [-1.391, 6.387, 13.927], [7.197, 1.074, 14.065], [4.174, 6.426, 14.05], [1.231, 1.213, 14.093], [1.427, 5.535, 14.215], [7.706, 4.044, 14.22], [0.524, 4.05, 14.23], [6.843, 5.537, 14.224], [3.402, 9.171, 14.268], [5.133, 9.212, 14.271], [9.973, 0.734, 14.29], [-2.442, 9.116, 14.333], [4.212, 0.68, 14.331], [5.824, 4.108, 14.317], [2.453, 4.103, 14.329], [-0.72, 9.145, 14.385], [7.801, 5.077, 15.63], [6.895, 3.563, 15.685], [1.393, 3.581, 15.694], [0.494, 5.091, 15.659], [4.239, 8.667, 15.738], [2.205, 5.119, 15.749], [3.292, 0.15, 15.761], [10.851, 0.19, 15.741], [9.112, 0.156, 15.736], [6.088, 5.088, 15.761], [-1.605, 8.64, 15.789], [5.023, 0.152, 15.8], [-1.704, 3.08, 15.703], [-4.498, 7.992, 16.106], [4.141, 2.979, 16.286], [1.282, 7.909, 16.293], [-2.508, 5.731, 16.589], [-0.722, 5.736, 16.61], [-1.612, 7.258, 16.654], [7.038, 2.286, 16.701], [4.196, 7.337, 16.719], [7.944, 0.785, 16.708], [3.297, 5.822, 16.734], [1.319, 2.313, 16.737], [6.192, 0.776, 16.735], [2.159, 0.798, 16.737], [0.429, 0.824, 16.746], [5.032, 5.81, 16.749], [-0.738, 6.733, 18.072], [2.171, 1.794, 18.162], [5.048, 6.819, 18.153], [7.934, 1.802, 18.123], [-2.483, 6.73, 18.061], [0.44, 1.812, 18.162], [3.3, 6.82, 18.148], [6.204, 1.786, 18.145], [-1.619, 5.228, 18.043], [1.304, 0.3, 18.156], [4.162, 5.308, 18.159], [7.068, 0.285, 18.144], [4.118, 9.602, 18.589], [7.017, 4.639, 18.661], [-1.579, 9.585, 18.538], [1.292, 4.615, 18.606], [6.216, 7.475, 19.083], [9.078, 2.444, 19.079], [0.383, 7.433, 19.064], [3.323, 2.43, 19.108], [-3.583, 7.442, 19.062], [-0.728, 2.451, 19.093], [2.138, 7.453, 19.085], [5.056, 2.447, 19.098], [-4.433, 8.966, 19.095], [-1.603, 3.94, 19.048], [1.265, 8.955, 19.091], [4.174, 3.955, 19.09], [-3.548, 8.448, 20.521], [-0.737, 3.465, 20.491], [2.137, 8.44, 20.504], [5.045, 3.46, 20.511], [6.225, 8.46, 20.502], [9.066, 3.469, 20.488], [0.416, 8.434, 20.523], [3.31, 3.444, 20.512], [7.078, 6.954, 20.489], [9.939, 1.95, 20.504], [1.267, 6.936, 20.485], [4.201, 1.938, 20.54], [7.031, 1.302, 20.922], [4.209, 6.261, 20.945], [1.291, 1.223, 21.055], [-1.646, 6.235, 20.955], [3.287, 9.113, 21.454], [6.18, 4.134, 21.447], [-2.4, 9.091, 21.523], [0.416, 4.116, 21.43], [5.047, 9.099, 21.437], [7.915, 4.147, 21.435], [-0.666, 9.106, 21.549], [2.153, 4.117, 21.435], [9.945, 0.61, 21.438], [7.041, 5.645, 21.442], [4.246, 0.618, 21.528], [1.266, 5.618, 21.431]]}}, {"contact_face": "(111)", "contact_strains_percent": [1.5, 1.5], "area_angstrom2": 89.7, "formula": "B106Gd18Si113", "electron_barrier_eV": 0.45, "hole_barrier_eV": 0.67, "interface_energy_J_per_m2": 1.45, "k_mesh": [4, 4, 1], "largest_force_eV_per_angstrom": 0.118, "relaxation_settled": true, "thickest_mixed_layer_angstrom": 0.0, "contact_atoms": 124, "contact_atoms_over_3.6_angstrom_from_the_semiconductors": 81, "structure_from_the_learned_potential": {"lattice_angstrom": [[-1.923, 9.993, 0.0], [-7.693, -6.662, 0.0], [2.046, -3.298, 39.238]], "species": ["B", "B", "B", "B", "B", "B", "B", "B", "B", "Gd", "Gd", "Gd", "B", "B", "B", "B", "B", "B", "B", "B", "B", "B", "B", "B", "B", "B", "B", "B", "B", "B", "Gd", "Gd", "Gd", "B", "B", "B", "B", "B", "B", "B", "B", "B", "Si", "Si", "Si", "Si", "Si", "Si", "Si", "Si", "Si", "Si", "Si", "Si", "Si", "Si", "Si", "Si", "Si", "Si", "Si", "Si", "Si", "Si", "Si", "Si", "Si", "Si", "Si", "Si", "Si", "Si", "Si", "Si", "Si", "Si", "Si", "Si", "Si", "Si", "Si", "Si", "Si", "Si", "Si", "Si", "Si", "Si", "Si", "Si", "Si", "Si", "Si", "Si", "Si", "Si", "Si", "Si", "Si", "Si", "Si", "Si", "Si", "Si", "Si", "Si", "Si", "Si", "Si", "Si", "Si", "Si", "Si", "Si", "Si", "Si", "Si", "Si", "Si", "Si", "Si", "Si", "Si", "Si", "Si", "Si", "Si", "Si", "Si", "Si", "Si", "Si", "Si", "Si", "Si", "Si", "Si", "Si", "Si", "Si", "Si", "Si", "Si", "Si", "Si", "Si", "Si", "Si", "Si", "Si", "Si", "Si", "Si", "Si", "Si", "B", "B", "B", "B", "B", "B", "B", "Gd", "Gd", "Gd", "B", "B", "B", "B", "B", "B", "B", "B", "B", "B", "B", "B", "B", "B", "B", "B", "B", "B", "Gd", "Gd", "Gd", "B", "B", "B", "B", "B", "B", "B", "B", "B", "B", "B", "B", "B", "B", "B", "B", "B", "B", "Gd", "Gd", "Gd", "B", "B", "B", "B", "B", "B", "B", "B", "B", "B", "B", "B", "B", "B", "B", "B", "B", "B", "Gd", "Gd", "Gd", "B", "B", "B", "B", "B", "B", "B", "B", "B"], "cartesian_positions_angstrom": [[-9.256, 1.892, -16.591], [-4.694, 4.368, -16.593], [-3.516, 3.042, -16.591], [-6.638, -1.241, -16.59], [-7.202, -2.928, -16.583], [-5.474, -2.538, -16.567], [-0.838, -0.129, -16.559], [-3.302, 8.206, -16.581], [-5.223, 2.676, -16.554], [-1.797, 5.66, -16.157], [-7.613, 4.444, -15.837], [-3.842, 0.012, -15.824], [-4.956, 5.729, -15.69], [-7.948, 1.44, -15.69], [-2.252, 2.556, -15.679], [-0.549, 2.836, -15.671], [-6.849, 0.101, -15.687], [-4.356, 7.35, -15.68], [-4.167, -2.912, -15.639], [-1.157, 1.182, -15.624], [-6.209, 1.74, -15.629], [-5.904, 6.057, -14.232], [-4.184, 6.375, -14.242], [-0.362, 1.852, -14.223], [-1.495, 3.186, -14.233], [-7.78, 0.444, -14.239], [-7.191, 2.09, -14.228], [-3.314, -2.236, -14.221], [-2.176, 1.587, -14.215], [-6.055, 0.655, -14.221], [-2.353, 8.839, -13.971], [-4.481, 3.575, -13.973], [-6.562, -2.38, -13.969], [-2.815, 5.883, -13.511], [-1.763, 4.62, -13.512], [-1.189, 6.164, -13.499], [-6.865, 5.066, -13.266], [-7.562, 3.422, -13.266], [-6.716, -5.155, -13.263], [-3.286, -0.856, -13.231], [-3.384, 0.918, -13.226], [-4.875, -0.062, -13.232], [-1.91, 5.56, -11.488], [-2.169, -1.146, -11.448], [-5.671, -0.868, -11.444], [-3.674, 2.015, -11.443], [-5.903, 5.41, -11.441], [-7.73, 2.425, -11.435], [-7.484, -4.494, -11.432], [-3.944, 6.584, -10.741], [-7.7, 0.142, -10.736], [-1.787, 3.281, -10.739], [-5.679, 3.23, -10.601], [-5.704, -3.212, -10.6], [-0.118, -0.009, -10.598], [-3.838, -0.003, -10.285], [-3.855, 6.628, -8.33], [-7.712, 0.034, -8.326], [-1.878, 3.34, -8.329], [-5.722, 3.304, -8.249], [-5.76, -3.28, -8.247], [-1.961, 9.975, -8.246], [-3.84, 0.001, -8.019], [-7.686, 4.443, -7.513], [-1.948, 7.754, -7.482], [-3.808, 4.428, -7.482], [-7.69, -2.183, -7.483], [-5.807, 1.111, -7.434], [-1.896, 1.151, -7.434], [-3.818, -2.257, -7.433], [-7.693, -2.221, -5.104], [-1.923, 7.773, -5.104], [-5.77, 1.11, -5.104], [-7.693, 4.442, -5.104], [-1.923, 1.11, -5.104], [-3.846, 4.442, -5.104], [-3.846, -2.221, -5.104], [-5.77, -1.11, -4.318], [-7.693, 2.221, -4.318], [-3.846, 2.221, -4.318], [-5.77, 5.552, -4.318], [-7.693, -4.442, -4.318], [-1.923, 5.552, -4.318], [-1.923, -1.11, -4.318], [-5.77, -1.11, -1.963], [-7.693, 2.221, -1.963], [-3.846, 2.221, -1.963], [-5.77, 5.552, -1.963], [-7.693, -4.442, -1.963], [-1.923, 5.552, -1.963], [-1.923, -1.11, -1.963], [-3.846, 0.0, -1.178], [-5.77, 3.331, -1.178], [-1.923, 3.331, -1.178], [-3.846, 6.662, -1.178], [-5.77, -3.331, -1.178], [-7.693, 0.0, -1.178], [-1.923, 9.993, -1.178], [-3.846, 0.0, 1.178], [-5.77, 3.331, 1.178], [-1.923, 3.331, 1.178], [-3.846, 6.662, 1.178], [-5.77, -3.331, 1.178], [-7.693, 0.0, 1.178], [-1.923, 9.993, 1.178], [-1.923, 1.11, 1.963], [-3.846, 4.442, 1.963], [-7.693, -2.221, 1.963], [-1.923, 7.773, 1.963], [-3.846, -2.221, 1.963], [-5.77, 1.11, 1.963], [-7.693, 4.442, 1.963], [-1.923, 1.11, 4.318], [-3.846, 4.442, 4.318], [-7.693, -2.221, 4.318], [-1.923, 7.773, 4.318], [-3.846, -2.221, 4.318], [-5.77, 1.11, 4.318], [-7.693, 4.442, 4.318], [-7.693, -4.442, 5.104], [-1.923, 5.552, 5.104], [-5.77, -1.11, 5.104], [-7.693, 2.221, 5.104], [-1.923, -1.11, 5.104], [-3.846, 2.221, 5.104], [-5.77, 5.552, 5.104], [-5.78, 5.514, 7.44], [-1.88, 5.56, 7.441], [-1.948, -1.072, 7.442], [-7.709, -4.456, 7.465], [-7.696, 2.19, 7.484], [-3.887, 2.214, 7.489], [-5.762, -1.076, 7.494], [-3.837, 6.673, 8.058], [-5.763, -3.324, 8.155], [-1.96, 3.345, 8.194], [-1.929, 9.959, 8.239], [-5.809, 3.319, 8.331], [-3.835, 0.012, 8.366], [-7.689, -0.01, 8.376], [-3.816, 6.678, 10.344], [-5.754, -3.342, 10.469], [-1.94, 3.383, 10.528], [-1.93, 9.931, 10.59], [-5.864, 3.382, 10.74], [-3.721, 0.015, 10.803], [-7.731, -0.069, 10.816], [-3.896, 4.532, 11.342], [-3.796, -2.346, 11.369], [-7.666, -2.384, 11.428], [-7.848, 4.53, 11.451], [-1.744, 1.245, 11.463], [-2.058, 7.713, 11.547], [-5.747, 1.108, 11.563], [-4.45, 6.208, 13.024], [-7.778, -3.335, 13.274], [-0.724, 1.662, 13.282], [-6.655, -4.75, 13.291], [-2.888, 7.34, 13.53], [-4.69, 0.702, 13.59], [-5.679, 2.057, 13.591], [-6.33, 0.524, 13.604], [-3.078, 2.958, 13.977], [-5.378, -2.132, 14.027], [-8.738, 2.526, 14.084], [-3.239, 0.104, 14.189], [-8.174, -1.971, 14.235], [-6.065, 3.529, 14.28], [-7.553, -0.334, 14.286], [-1.573, 0.614, 14.284], [-1.88, -1.161, 14.304], [-7.291, 4.832, 14.317], [-5.561, 5.212, 14.333], [-1.614, 6.232, 14.328], [-3.076, -0.827, 15.64], [-1.421, 4.994, 15.658], [-2.623, 0.88, 15.69], [-5.34, 4.188, 15.73], [-7.368, -1.376, 15.722], [-6.524, 5.485, 15.743], [-1.39, -0.324, 15.768], [-7.036, 3.832, 15.755], [-8.429, -0.038, 15.783], [-7.726, -4.225, 15.869], [-3.514, 6.825, 16.236], [-5.784, 1.294, 16.272], [-4.236, -1.567, 16.579], [-2.374, 3.999, 16.568], [-2.936, 2.273, 16.592], [-4.075, 3.655, 16.626], [-6.027, -1.834, 16.615], [-4.886, -3.18, 16.636], [-2.058, 9.282, 16.716], [-8.617, 1.277, 16.716], [-8.036, 2.942, 16.71], [-4.074, -2.506, 18.028], [-2.122, 3.009, 17.983], [-7.865, 1.94, 18.122], [-5.188, -1.161, 18.002], [-3.282, 4.317, 18.024], [-9.004, 3.259, 18.118], [-5.796, -2.811, 18.051], [-3.849, 2.668, 18.041], [-1.889, 8.265, 18.122], [-2.277, 0.137, 18.448], [-8.048, -1.042, 18.491], [-6.368, 4.656, 18.454], [-0.832, 2.598, 18.906], [-6.578, 1.474, 18.984], [-4.69, 7.027, 18.93], [-7.375, -5.37, 18.947], [-5.44, 0.153, 18.939], [-3.539, 5.681, 18.931], [-6.819, -3.715, 18.942], [-4.869, 1.796, 18.971], [-2.959, 7.346, 18.964], [-6.635, -4.715, 20.355], [-4.686, 0.793, 20.367], [-2.79, 6.34, 20.367], [-7.777, -3.395, 20.338], [-5.812, 2.115, 20.386], [-3.927, 7.674, 20.366], [-0.66, 1.621, 20.341], [-6.391, 0.466, 20.373], [-4.512, 6.023, 20.351], [-4.854, -2.052, 20.824], [-2.989, 3.447, 20.822], [-8.714, 2.153, 20.888], [-3.395, 0.357, 21.252], [-1.473, 5.911, 21.252], [-7.27, 4.787, 21.241], [-2.238, -0.949, 21.25], [-8.011, -2.06, 21.236], [-6.1, 3.465, 21.258], [-1.687, 0.714, 21.234], [-7.445, -0.408, 21.255], [-5.559, 5.123, 21.24]]}, "structure_relaxed_in_r2scan": {"lattice_angstrom": [[-1.923, 9.993, 0.0], [-7.693, -6.662, 0.0], [2.067, -3.281, 39.413]], "species": ["B", "B", "B", "B", "B", "B", "B", "B", "B", "Gd", "Gd", "Gd", "B", "B", "B", "B", "B", "B", "B", "B", "B", "B", "B", "B", "B", "B", "B", "B", "B", "B", "Gd", "Gd", "Gd", "B", "B", "B", "B", "B", "B", "B", "B", "B", "Si", "Si", "Si", "Si", "Si", "Si", "Si", "Si", "Si", "Si", "Si", "Si", "Si", "Si", "Si", "Si", "Si", "Si", "Si", "Si", "Si", "Si", "Si", "Si", "Si", "Si", "Si", "Si", "Si", "Si", "Si", "Si", "Si", "Si", "Si", "Si", "Si", "Si", "Si", "Si", "Si", "Si", "Si", "Si", "Si", "Si", "Si", "Si", "Si", "Si", "Si", "Si", "Si", "Si", "Si", "Si", "Si", "Si", "Si", "Si", "Si", "Si", "Si", "Si", "Si", "Si", "Si", "Si", "Si", "Si", "Si", "Si", "Si", "Si", "Si", "Si", "Si", "Si", "Si", "Si", "Si", "Si", "Si", "Si", "Si", "Si", "Si", "Si", "Si", "Si", "Si", "Si", "Si", "Si", "Si", "Si", "Si", "Si", "Si", "Si", "Si", "Si", "Si", "Si", "Si", "Si", "Si", "Si", "Si", "Si", "Si", "Si", "Si", "B", "B", "B", "B", "B", "B", "B", "Gd", "Gd", "Gd", "B", "B", "B", "B", "B", "B", "B", "B", "B", "B", "B", "B", "B", "B", "B", "B", "B", "B", "Gd", "Gd", "Gd", "B", "B", "B", "B", "B", "B", "B", "B", "B", "B", "B", "B", "B", "B", "B", "B", "B", "B", "Gd", "Gd", "Gd", "B", "B", "B", "B", "B", "B", "B", "B", "B", "B", "B", "B", "B", "B", "B", "B", "B", "B", "Gd", "Gd", "Gd", "B", "B", "B", "B", "B", "B", "B", "B", "B"], "cartesian_positions_angstrom": [[-9.267, 1.903, -16.647], [-4.696, 4.348, -16.65], [-3.524, 3.022, -16.65], [-6.618, -1.237, -16.651], [-7.186, -2.911, -16.647], [-5.455, -2.534, -16.63], [-0.84, -0.117, -16.626], [-3.307, 8.219, -16.651], [-5.23, 2.662, -16.624], [-1.942, 5.57, -16.206], [-7.691, 4.424, -15.785], [-3.839, 0.01, -15.744], [-4.938, 5.71, -15.73], [-7.971, 1.428, -15.726], [-2.245, 2.576, -15.73], [-0.547, 2.866, -15.719], [-6.873, 0.098, -15.733], [-4.338, 7.33, -15.736], [-4.163, -2.927, -15.676], [-1.146, 1.193, -15.665], [-6.221, 1.745, -15.667], [-5.894, 6.03, -14.282], [-4.177, 6.37, -14.279], [-0.345, 1.878, -14.275], [-1.502, 3.199, -14.273], [-7.787, 0.438, -14.275], [-7.219, 2.096, -14.274], [-3.286, -2.243, -14.265], [-2.178, 1.613, -14.257], [-6.074, 0.639, -14.259], [-2.41, 8.823, -14.037], [-4.521, 3.493, -14.046], [-6.517, -2.345, -14.036], [-2.822, 5.888, -13.496], [-1.766, 4.616, -13.498], [-1.194, 6.173, -13.496], [-6.854, 5.062, -13.276], [-7.58, 3.415, -13.274], [-6.714, -5.128, -13.276], [-3.271, -0.864, -13.25], [-3.382, 0.931, -13.254], [-4.884, -0.062, -13.252], [-1.923, 5.557, -11.52], [-2.202, -1.149, -11.425], [-5.666, -0.851, -11.424], [-3.678, 2.002, -11.426], [-5.937, 5.427, -11.425], [-7.722, 2.428, -11.428], [-7.502, -4.517, -11.426], [-3.959, 6.579, -10.754], [-7.708, 0.141, -10.756], [-1.799, 3.277, -10.758], [-5.69, 3.244, -10.575], [-5.734, -3.218, -10.571], [-0.119, -0.025, -10.578], [-3.847, 0.002, -10.273], [-3.858, 6.618, -8.338], [-7.72, 0.031, -8.338], [-1.881, 3.341, -8.338], [-5.718, 3.309, -8.23], [-5.776, -3.277, -8.228], [-1.968, 9.96, -8.233], [-3.847, -0.0, -8.011], [-7.693, 4.44, -7.514], [-1.954, 7.741, -7.479], [-3.801, 4.427, -7.477], [-7.703, -2.178, -7.477], [-5.816, 1.11, -7.433], [-1.9, 1.152, -7.435], [-3.82, -2.262, -7.434], [-7.693, -2.221, -5.104], [-1.923, 7.773, -5.104], [-5.77, 1.11, -5.104], [-7.693, 4.442, -5.104], [-1.923, 1.11, -5.104], [-3.846, 4.442, -5.104], [-3.846, -2.221, -5.104], [-5.77, -1.11, -4.318], [-7.693, 2.221, -4.318], [-3.846, 2.221, -4.318], [-5.77, 5.552, -4.318], [-7.693, -4.442, -4.318], [-1.923, 5.552, -4.318], [-1.923, -1.11, -4.318], [-5.77, -1.11, -1.963], [-7.693, 2.221, -1.963], [-3.846, 2.221, -1.963], [-5.77, 5.552, -1.963], [-7.693, -4.442, -1.963], [-1.923, 5.552, -1.963], [-1.923, -1.11, -1.963], [-3.846, 0.0, -1.178], [-5.77, 3.331, -1.178], [-1.923, 3.331, -1.178], [-3.846, 6.662, -1.178], [-5.77, -3.331, -1.178], [-7.693, 0.0, -1.178], [-1.923, 9.993, -1.178], [-3.846, 0.0, 1.178], [-5.77, 3.331, 1.178], [-1.923, 3.331, 1.178], [-3.846, 6.662, 1.178], [-5.77, -3.331, 1.178], [-7.693, 0.0, 1.178], [-1.923, 9.993, 1.178], [-1.923, 1.11, 1.963], [-3.846, 4.442, 1.963], [-7.693, -2.221, 1.963], [-1.923, 7.773, 1.963], [-3.846, -2.221, 1.963], [-5.77, 1.11, 1.963], [-7.693, 4.442, 1.963], [-1.923, 1.11, 4.318], [-3.846, 4.442, 4.318], [-7.693, -2.221, 4.318], [-1.923, 7.773, 4.318], [-3.846, -2.221, 4.318], [-5.77, 1.11, 4.318], [-7.693, 4.442, 4.318], [-7.693, -4.442, 5.104], [-1.923, 5.552, 5.104], [-5.77, -1.11, 5.104], [-7.693, 2.221, 5.104], [-1.923, -1.11, 5.104], [-3.846, 2.221, 5.104], [-5.77, 5.552, 5.104], [-5.779, 5.514, 7.44], [-1.872, 5.56, 7.44], [-1.942, -1.07, 7.444], [-7.696, -4.455, 7.467], [-7.681, 2.178, 7.482], [-3.89, 2.212, 7.489], [-5.754, -1.062, 7.494], [-3.832, 6.672, 8.048], [-5.754, -3.309, 8.153], [-1.955, 3.338, 8.186], [-1.908, 9.953, 8.226], [-5.804, 3.32, 8.337], [-3.826, 0.015, 8.378], [-7.684, -0.016, 8.395], [-3.808, 6.675, 10.331], [-5.739, -3.336, 10.464], [-1.915, 3.366, 10.517], [-1.902, 9.934, 10.571], [-5.843, 3.387, 10.748], [-3.71, 0.024, 10.828], [-7.737, -0.062, 10.846], [-3.864, 4.537, 11.319], [-3.768, -2.34, 11.364], [-7.662, -2.386, 11.426], [-7.824, 4.546, 11.443], [-1.713, 1.223, 11.461], [-2.078, 7.717, 11.553], [-5.737, 1.114, 11.586], [-4.426, 6.21, 13.016], [-7.747, -3.337, 13.308], [-0.691, 1.666, 13.315], [-6.623, -4.763, 13.31], [-2.878, 7.358, 13.558], [-4.665, 0.729, 13.568], [-5.654, 2.093, 13.59], [-6.325, 0.555, 13.594], [-2.987, 2.982, 14.004], [-5.361, -2.17, 14.049], [-8.663, 2.464, 14.154], [-3.24, 0.14, 14.229], [-8.118, -1.976, 14.282], [-6.018, 3.55, 14.314], [-7.52, -0.323, 14.305], [-1.561, 0.633, 14.322], [-1.874, -1.132, 14.333], [-7.258, 4.83, 14.348], [-5.529, 5.23, 14.347], [-1.579, 6.25, 14.356], [-3.074, -0.797, 15.682], [-1.39, 5.013, 15.686], [-2.606, 0.912, 15.729], [-5.287, 4.222, 15.758], [-7.331, -1.353, 15.755], [-6.481, 5.514, 15.773], [-1.379, -0.302, 15.812], [-6.985, 3.846, 15.79], [-8.394, -0.018, 15.816], [-7.595, -4.414, 16.004], [-3.569, 6.777, 16.249], [-5.652, 1.166, 16.277], [-4.204, -1.547, 16.642], [-2.321, 4.026, 16.632], [-2.898, 2.31, 16.638], [-4.027, 3.688, 16.669], [-5.994, -1.82, 16.669], [-4.848, -3.161, 16.69], [-2.032, 9.301, 16.749], [-8.593, 1.303, 16.751], [-7.999, 2.958, 16.746], [-4.047, -2.496, 18.093], [-2.087, 3.027, 18.051], [-7.842, 1.955, 18.176], [-5.164, -1.15, 18.079], [-3.24, 4.343, 18.084], [-8.975, 3.285, 18.16], [-5.767, -2.805, 18.105], [-3.818, 2.695, 18.093], [-1.868, 8.293, 18.162], [-2.428, 0.069, 18.53], [-8.161, -1.026, 18.539], [-6.294, 4.441, 18.55], [-0.802, 2.605, 18.986], [-6.551, 1.497, 19.054], [-4.66, 7.036, 19.0], [-7.343, -5.362, 19.024], [-5.415, 0.168, 19.023], [-3.502, 5.703, 18.999], [-6.784, -3.705, 19.018], [-4.833, 1.82, 19.038], [-2.932, 7.375, 19.022], [-6.591, -4.703, 20.437], [-4.657, 0.814, 20.453], [-2.752, 6.368, 20.437], [-7.751, -3.377, 20.427], [-5.777, 2.147, 20.468], [-3.9, 7.69, 20.442], [-0.631, 1.625, 20.429], [-6.368, 0.505, 20.46], [-4.467, 6.037, 20.431], [-5.017, -2.163, 20.954], [-2.992, 3.311, 20.932], [-8.815, 2.31, 20.943], [-3.371, 0.364, 21.352], [-1.442, 5.939, 21.345], [-7.222, 4.812, 21.336], [-2.222, -0.945, 21.346], [-7.989, -2.035, 21.334], [-6.061, 3.487, 21.364], [-1.659, 0.718, 21.332], [-7.417, -0.377, 21.358], [-5.51, 5.148, 21.343]]}}, {"contact_face": "(111)", "contact_strains_percent": [1.5, 1.5], "area_angstrom2": 89.7, "formula": "B106Gd18Si112", "electron_barrier_eV": 0.6, "hole_barrier_eV": 0.52, "interface_energy_J_per_m2": 1.47, "k_mesh": [4, 4, 1], "largest_force_eV_per_angstrom": 0.143, "relaxation_settled": false, "thickest_mixed_layer_angstrom": 0.0, "contact_atoms": 124, "contact_atoms_over_3.6_angstrom_from_the_semiconductors": 84, "structure_from_the_learned_potential": {"lattice_angstrom": [[-1.923, 9.993, 0.0], [-7.693, -6.662, 0.0], [1.683, 5.33, 39.169]], "species": ["B", "B", "B", "B", "B", "B", "B", "B", "B", "Gd", "Gd", "Gd", "B", "B", "B", "B", "B", "B", "B", "B", "B", "B", "B", "B", "B", "B", "B", "B", "B", "B", "Gd", "Gd", "Gd", "B", "B", "B", "B", "B", "B", "B", "B", "Si", "Si", "Si", "Si", "Si", "Si", "Si", "Si", "Si", "Si", "Si", "Si", "Si", "Si", "Si", "Si", "Si", "Si", "Si", "Si", "Si", "Si", "Si", "Si", "Si", "Si", "Si", "Si", "Si", "Si", "Si", "Si", "Si", "Si", "Si", "Si", "Si", "Si", "Si", "Si", "Si", "Si", "Si", "Si", "Si", "Si", "Si", "Si", "Si", "Si", "Si", "Si", "Si", "Si", "Si", "Si", "Si", "Si", "Si", "Si", "Si", "Si", "Si", "Si", "Si", "Si", "Si", "Si", "Si", "Si", "Si", "Si", "Si", "Si", "Si", "Si", "Si", "Si", "Si", "Si", "Si", "Si", "Si", "Si", "Si", "Si", "Si", "Si", "Si", "Si", "Si", "Si", "Si", "Si", "Si", "Si", "Si", "Si", "Si", "Si", "Si", "Si", "Si", "Si", "Si", "Si", "Si", "Si", "Si", "Si", "Si", "Si", "B", "B", "B", "B", "B", "B", "B", "B", "Gd", "Gd", "Gd", "B", "B", "B", "B", "B", "B", "B", "B", "B", "B", "B", "B", "B", "B", "B", "B", "B", "B", "Gd", "Gd", "Gd", "B", "B", "B", "B", "B", "B", "B", "B", "B", "B", "B", "B", "B", "B", "B", "B", "B", "B", "Gd", "Gd", "Gd", "B", "B", "B", "B", "B", "B", "B", "B", "B", "B", "B", "B", "B", "B", "B", "B", "B", "B", "Gd", "Gd", "Gd", "B", "B", "B", "B", "B", "B", "B", "B", "B"], "cartesian_positions_angstrom": [[-3.189, -1.77, -16.655], [-2.574, -0.141, -16.648], [-4.313, -0.446, -16.628], [-8.245, -1.33, -16.55], [-1.141, 3.655, -16.557], [-6.272, 4.327, -16.535], [-6.876, 2.644, -16.546], [-2.273, 5.085, -16.535], [-8.033, 3.948, -16.517], [-3.717, 2.345, -16.222], [-1.832, 8.061, -16.015], [-5.849, -3.16, -15.768], [-4.774, 6.955, -15.717], [-1.504, 0.659, -15.716], [-5.211, 5.296, -15.654], [-0.883, 2.262, -15.662], [-5.579, -0.028, -15.649], [-6.706, 1.283, -15.631], [-7.28, -0.385, -15.621], [-7.452, -5.749, -15.612], [-3.497, 5.739, -15.623], [-3.738, 6.916, -14.291], [-0.678, 0.105, -14.28], [-5.466, 6.324, -14.231], [-7.529, 0.646, -14.2], [-6.322, -0.732, -14.19], [-1.667, 1.575, -14.204], [-7.639, -4.794, -14.186], [-5.779, 0.965, -14.179], [-4.21, 5.125, -14.17], [-3.485, -0.837, -13.994], [-1.263, 4.366, -13.935], [-6.709, 3.813, -13.891], [-3.997, 3.565, -13.664], [-4.667, 2.06, -13.59], [-3.024, 2.247, -13.542], [-2.768, 8.37, -13.507], [-8.774, 1.335, -13.257], [-4.878, -3.484, -13.216], [-6.64, -3.816, -13.211], [-6.043, -2.115, -13.206], [-1.688, -1.204, -11.564], [-7.877, 2.148, -11.514], [-3.791, 2.172, -11.493], [-1.888, 5.609, -11.426], [-5.937, 5.767, -11.435], [-7.489, -4.305, -11.377], [-5.818, -1.26, -11.364], [-5.82, 3.359, -10.838], [-3.782, -0.12, -10.79], [-1.853, 3.364, -10.671], [-3.85, 6.632, -10.654], [-7.676, -6.553, -10.608], [-7.661, -0.001, -10.555], [-5.759, -3.291, -10.219], [-5.79, 3.34, -8.383], [-3.815, -0.021, -8.357], [-1.92, 3.319, -8.29], [-3.846, 6.653, -8.288], [-0.007, 0.02, -8.258], [-7.67, 0.021, -8.218], [-5.764, -3.325, -7.974], [-5.73, 1.126, -7.507], [-3.858, 4.429, -7.507], [-1.929, 1.109, -7.476], [-1.927, 7.78, -7.474], [-7.685, 4.402, -7.438], [-3.801, -2.2, -7.436], [-7.729, -2.2, -7.428], [-7.693, -2.221, -5.104], [-1.923, 7.773, -5.104], [-5.77, 1.11, -5.104], [-7.693, 4.442, -5.104], [-1.923, 1.11, -5.104], [-3.846, 4.442, -5.104], [-3.846, -2.221, -5.104], [-5.77, -1.11, -4.318], [-7.693, 2.221, -4.318], [-3.846, 2.221, -4.318], [-5.77, 5.552, -4.318], [-7.693, -4.442, -4.318], [-1.923, 5.552, -4.318], [-1.923, -1.11, -4.318], [-5.77, -1.11, -1.963], [-7.693, 2.221, -1.963], [-3.846, 2.221, -1.963], [-5.77, 5.552, -1.963], [-7.693, -4.442, -1.963], [-1.923, 5.552, -1.963], [-1.923, -1.11, -1.963], [-3.846, 0.0, -1.178], [-5.77, 3.331, -1.178], [-1.923, 3.331, -1.178], [-3.846, 6.662, -1.178], [-5.77, -3.331, -1.178], [-7.693, 0.0, -1.178], [-1.923, 9.993, -1.178], [-3.846, 0.0, 1.178], [-5.77, 3.331, 1.178], [-1.923, 3.331, 1.178], [-3.846, 6.662, 1.178], [-5.77, -3.331, 1.178], [-7.693, 0.0, 1.178], [-1.923, 9.993, 1.178], [-1.923, 1.11, 1.963], [-3.846, 4.442, 1.963], [-7.693, -2.221, 1.963], [-1.923, 7.773, 1.963], [-3.846, -2.221, 1.963], [-5.77, 1.11, 1.963], [-7.693, 4.442, 1.963], [-1.923, 1.11, 4.318], [-3.846, 4.442, 4.318], [-7.693, -2.221, 4.318], [-1.923, 7.773, 4.318], [-3.846, -2.221, 4.318], [-5.77, 1.11, 4.318], [-7.693, 4.442, 4.318], [-7.693, -4.442, 5.104], [-1.923, 5.552, 5.104], [-5.77, -1.11, 5.104], [-7.693, 2.221, 5.104], [-1.923, -1.11, 5.104], [-3.846, 2.221, 5.104], [-5.77, 5.552, 5.104], [-7.736, -4.472, 7.427], [-5.772, -1.07, 7.436], [-5.738, 5.534, 7.438], [-3.862, 2.215, 7.474], [-7.704, 2.206, 7.478], [-1.927, -1.134, 7.508], [-1.92, 5.587, 7.506], [-5.78, -3.333, 7.973], [-1.936, 3.353, 8.212], [-5.8, 3.328, 8.254], [-3.847, -0.012, 8.287], [-9.614, 3.319, 8.295], [-7.663, 0.007, 8.359], [-3.868, 6.64, 8.381], [-5.812, -3.32, 10.22], [-1.918, 3.347, 10.547], [-5.868, 3.385, 10.604], [-3.837, -0.031, 10.653], [-7.705, -6.596, 10.68], [-7.574, -0.014, 10.791], [-3.915, 6.617, 10.833], [-7.599, -2.35, 11.359], [-7.722, 4.668, 11.38], [-4.129, -2.275, 11.431], [-1.978, 1.163, 11.428], [-1.876, 7.779, 11.491], [-3.887, 4.23, 11.507], [-5.584, 1.254, 11.566], [-6.97, -2.971, 13.2], [-5.797, -4.341, 13.209], [-5.2, -2.648, 13.212], [-3.628, 3.038, 13.245], [-4.804, 1.779, 13.506], [-9.24, 1.827, 13.543], [-2.206, 6.971, 13.575], [-3.174, 8.306, 13.656], [-4.74, 6.077, 13.892], [-0.587, 1.065, 13.938], [-6.794, -0.14, 13.991], [-2.709, -1.094, 14.167], [-1.817, 5.459, 14.167], [-7.376, 4.298, 14.188], [-7.983, 2.663, 14.211], [-8.31, -2.524, 14.182], [-2.419, 3.789, 14.187], [-4.373, -1.588, 14.23], [-6.219, 2.786, 14.285], [-4.023, 0.207, 14.288], [-6.454, 3.986, 15.619], [-2.888, -0.172, 15.624], [-1.402, 3.485, 15.606], [-2.555, 4.818, 15.622], [-8.548, -1.532, 15.636], [-3.355, -1.876, 15.652], [-8.188, 3.689, 15.669], [-7.11, 2.346, 15.724], [-4.575, -0.67, 15.714], [-5.928, -3.369, 15.766], [-4.066, 2.443, 16.007], [-1.98, 7.914, 16.226], [-5.522, 5.005, 16.514], [-1.716, 0.569, 16.535], [-4.971, 6.715, 16.534], [-3.812, 5.351, 16.549], [-1.077, 2.185, 16.544], [-7.609, -5.824, 16.555], [-7.558, -0.651, 16.622], [-6.953, 1.008, 16.644], [-5.846, -0.332, 16.648], [-6.004, 0.672, 18.032], [-7.835, -4.825, 17.974], [-4.036, 6.337, 17.959], [-6.599, -0.97, 18.05], [-0.751, 0.197, 17.953], [-4.599, 4.677, 17.957], [-7.724, 0.365, 18.046], [-1.868, 1.541, 17.965], [-5.756, 6.0, 17.941], [-3.433, -0.876, 18.331], [-7.198, 3.539, 18.403], [-1.444, 4.38, 18.366], [-3.03, 7.242, 18.868], [-4.929, 1.602, 18.847], [-6.811, -3.955, 18.909], [-2.434, 8.872, 18.877], [-4.379, 3.282, 18.825], [-6.281, -2.301, 18.926], [-9.004, 0.88, 18.9], [-3.203, 1.969, 18.838], [-5.11, -3.582, 18.892], [-9.186, 1.87, 20.296], [-3.431, 2.969, 20.235], [-5.301, -2.601, 20.328], [-2.09, 6.89, 20.268], [-3.954, 1.314, 20.276], [-5.846, -4.275, 20.328], [-3.203, 8.226, 20.287], [-5.124, 2.605, 20.254], [-7.034, -2.967, 20.332], [-6.506, 0.053, 20.799], [-0.78, 1.187, 20.841], [-4.698, 5.787, 20.762], [-4.247, -1.676, 21.206], [-8.139, 2.724, 21.216], [-2.425, 3.897, 21.108], [-3.687, -0.007, 21.229], [-7.508, 4.355, 21.207], [-1.836, 5.532, 21.119], [-2.541, -1.328, 21.206], [-6.401, 3.02, 21.193], [-8.388, -2.472, 21.134]]}, "structure_relaxed_in_r2scan": {"lattice_angstrom": [[-1.923, 9.993, 0.0], [-7.693, -6.662, 0.0], [1.763, 5.317, 39.296]], "species": ["B", "B", "B", "B", "B", "B", "B", "B", "B", "Gd", "Gd", "Gd", "B", "B", "B", "B", "B", "B", "B", "B", "B", "B", "B", "B", "B", "B", "B", "B", "B", "B", "Gd", "Gd", "Gd", "B", "B", "B", "B", "B", "B", "B", "B", "Si", "Si", "Si", "Si", "Si", "Si", "Si", "Si", "Si", "Si", "Si", "Si", "Si", "Si", "Si", "Si", "Si", "Si", "Si", "Si", "Si", "Si", "Si", "Si", "Si", "Si", "Si", "Si", "Si", "Si", "Si", "Si", "Si", "Si", "Si", "Si", "Si", "Si", "Si", "Si", "Si", "Si", "Si", "Si", "Si", "Si", "Si", "Si", "Si", "Si", "Si", "Si", "Si", "Si", "Si", "Si", "Si", "Si", "Si", "Si", "Si", "Si", "Si", "Si", "Si", "Si", "Si", "Si", "Si", "Si", "Si", "Si", "Si", "Si", "Si", "Si", "Si", "Si", "Si", "Si", "Si", "Si", "Si", "Si", "Si", "Si", "Si", "Si", "Si", "Si", "Si", "Si", "Si", "Si", "Si", "Si", "Si", "Si", "Si", "Si", "Si", "Si", "Si", "Si", "Si", "Si", "Si", "Si", "Si", "Si", "Si", "Si", "B", "B", "B", "B", "B", "B", "B", "B", "Gd", "Gd", "Gd", "B", "B", "B", "B", "B", "B", "B", "B", "B", "B", "B", "B", "B", "B", "B", "B", "B", "B", "Gd", "Gd", "Gd", "B", "B", "B", "B", "B", "B", "B", "B", "B", "B", "B", "B", "B", "B", "B", "B", "B", "B", "Gd", "Gd", "Gd", "B", "B", "B", "B", "B", "B", "B", "B", "B", "B", "B", "B", "B", "B", "B", "B", "B", "B", "Gd", "Gd", "Gd", "B", "B", "B", "B", "B", "B", "B", "B", "B"], "cartesian_positions_angstrom": [[-3.173, -1.791, -16.677], [-2.578, -0.156, -16.654], [-4.314, -0.477, -16.657], [-8.252, -1.338, -16.594], [-1.146, 3.659, -16.582], [-6.287, 4.307, -16.558], [-6.888, 2.626, -16.575], [-2.279, 5.069, -16.581], [-8.043, 3.937, -16.564], [-3.926, 2.431, -16.233], [-1.895, 8.076, -16.057], [-5.879, -3.16, -15.734], [-4.771, 6.916, -15.74], [-1.514, 0.664, -15.724], [-5.217, 5.258, -15.665], [-0.89, 2.26, -15.672], [-5.588, -0.051, -15.681], [-6.718, 1.267, -15.647], [-7.288, -0.402, -15.649], [-7.456, -5.758, -15.641], [-3.503, 5.695, -15.648], [-3.748, 6.875, -14.299], [-0.666, 0.116, -14.288], [-5.458, 6.289, -14.237], [-7.533, 0.632, -14.212], [-6.328, -0.745, -14.205], [-1.657, 1.576, -14.208], [-7.635, -4.797, -14.204], [-5.78, 0.94, -14.203], [-4.216, 5.074, -14.185], [-3.453, -0.73, -14.034], [-1.246, 4.402, -13.954], [-6.762, 3.789, -13.919], [-4.001, 3.535, -13.619], [-4.668, 2.004, -13.571], [-3.026, 2.208, -13.538], [-2.774, 8.351, -13.515], [-8.78, 1.335, -13.268], [-4.876, -3.507, -13.224], [-6.633, -3.824, -13.225], [-6.034, -2.125, -13.216], [-1.694, -1.2, -11.548], [-7.889, 2.133, -11.491], [-3.826, 2.193, -11.468], [-1.943, 5.597, -11.425], [-5.952, 5.753, -11.412], [-7.497, -4.306, -11.369], [-5.841, -1.263, -11.361], [-5.842, 3.351, -10.808], [-3.806, -0.108, -10.792], [-1.867, 3.359, -10.671], [-3.875, 6.636, -10.625], [-7.678, -6.554, -10.592], [-7.712, -0.038, -10.551], [-5.773, -3.292, -10.219], [-5.791, 3.334, -8.364], [-3.819, -0.025, -8.353], [-1.923, 3.317, -8.29], [-3.844, 6.653, -8.269], [-0.012, 0.022, -8.243], [-7.674, 0.021, -8.222], [-5.771, -3.323, -7.973], [-5.734, 1.118, -7.505], [-3.859, 4.426, -7.506], [-1.939, 1.111, -7.476], [-1.923, 7.78, -7.473], [-7.685, 4.399, -7.435], [-3.801, -2.201, -7.434], [-7.735, -2.197, -7.427], [-7.693, -2.221, -5.104], [-1.923, 7.773, -5.104], [-5.77, 1.11, -5.104], [-7.693, 4.442, -5.104], [-1.923, 1.11, -5.104], [-3.846, 4.442, -5.104], [-3.846, -2.221, -5.104], [-5.77, -1.11, -4.318], [-7.693, 2.221, -4.318], [-3.846, 2.221, -4.318], [-5.77, 5.552, -4.318], [-7.693, -4.442, -4.318], [-1.923, 5.552, -4.318], [-1.923, -1.11, -4.318], [-5.77, -1.11, -1.963], [-7.693, 2.221, -1.963], [-3.846, 2.221, -1.963], [-5.77, 5.552, -1.963], [-7.693, -4.442, -1.963], [-1.923, 5.552, -1.963], [-1.923, -1.11, -1.963], [-3.846, 0.0, -1.178], [-5.77, 3.331, -1.178], [-1.923, 3.331, -1.178], [-3.846, 6.662, -1.178], [-5.77, -3.331, -1.178], [-7.693, 0.0, -1.178], [-1.923, 9.993, -1.178], [-3.846, 0.0, 1.178], [-5.77, 3.331, 1.178], [-1.923, 3.331, 1.178], [-3.846, 6.662, 1.178], [-5.77, -3.331, 1.178], [-7.693, 0.0, 1.178], [-1.923, 9.993, 1.178], [-1.923, 1.11, 1.963], [-3.846, 4.442, 1.963], [-7.693, -2.221, 1.963], [-1.923, 7.773, 1.963], [-3.846, -2.221, 1.963], [-5.77, 1.11, 1.963], [-7.693, 4.442, 1.963], [-1.923, 1.11, 4.318], [-3.846, 4.442, 4.318], [-7.693, -2.221, 4.318], [-1.923, 7.773, 4.318], [-3.846, -2.221, 4.318], [-5.77, 1.11, 4.318], [-7.693, 4.442, 4.318], [-7.693, -4.442, 5.104], [-1.923, 5.552, 5.104], [-5.77, -1.11, 5.104], [-7.693, 2.221, 5.104], [-1.923, -1.11, 5.104], [-3.846, 2.221, 5.104], [-5.77, 5.552, 5.104], [-7.733, -4.467, 7.427], [-5.768, -1.059, 7.436], [-5.73, 5.534, 7.437], [-3.852, 2.219, 7.475], [-7.7, 2.205, 7.48], [-1.913, -1.13, 7.505], [-1.915, 5.584, 7.506], [-5.772, -3.328, 7.976], [-1.929, 3.356, 8.221], [-5.788, 3.327, 8.249], [-3.831, -0.009, 8.272], [-9.601, 3.325, 8.29], [-7.662, 0.009, 8.361], [-3.86, 6.644, 8.365], [-5.801, -3.321, 10.22], [-1.89, 3.293, 10.551], [-5.849, 3.391, 10.6], [-3.827, -0.044, 10.628], [-7.683, -6.595, 10.67], [-7.582, -0.025, 10.805], [-3.89, 6.604, 10.811], [-7.586, -2.368, 11.368], [-7.701, 4.673, 11.373], [-4.101, -2.288, 11.411], [-1.966, 1.118, 11.431], [-1.888, 7.791, 11.474], [-3.855, 4.222, 11.5], [-5.569, 1.252, 11.55], [-6.918, -2.968, 13.221], [-5.748, -4.342, 13.229], [-5.148, -2.657, 13.22], [-3.586, 3.028, 13.267], [-4.746, 1.753, 13.511], [-9.153, 1.786, 13.554], [-2.114, 6.925, 13.589], [-3.099, 8.262, 13.604], [-4.701, 6.036, 13.92], [-0.558, 1.1, 13.958], [-6.804, -0.053, 14.048], [-2.614, -1.141, 14.172], [-1.755, 5.428, 14.21], [-7.314, 4.3, 14.212], [-7.928, 2.666, 14.219], [-8.26, -2.547, 14.206], [-2.36, 3.758, 14.214], [-4.287, -1.607, 14.235], [-6.171, 2.789, 14.29], [-3.939, 0.166, 14.289], [-6.392, 3.974, 15.643], [-2.778, -0.212, 15.632], [-1.342, 3.457, 15.653], [-2.498, 4.774, 15.656], [-8.486, -1.556, 15.673], [-3.272, -1.915, 15.666], [-8.129, 3.675, 15.68], [-7.058, 2.337, 15.732], [-4.48, -0.694, 15.738], [-5.903, -3.297, 15.741], [-4.075, 2.278, 16.074], [-2.154, 7.849, 16.246], [-5.462, 4.978, 16.568], [-1.634, 0.536, 16.576], [-4.901, 6.677, 16.567], [-3.75, 5.313, 16.589], [-1.006, 2.162, 16.603], [-7.545, -5.836, 16.592], [-7.473, -0.672, 16.646], [-6.883, 0.995, 16.654], [-5.757, -0.335, 16.672], [-5.923, 0.668, 18.072], [-7.769, -4.844, 18.032], [-3.96, 6.301, 18.01], [-6.513, -0.984, 18.086], [-0.68, 0.167, 18.0], [-4.538, 4.646, 18.005], [-7.643, 0.351, 18.07], [-1.794, 1.512, 18.016], [-5.685, 5.963, 17.998], [-3.366, -1.037, 18.449], [-7.357, 3.157, 18.47], [-1.501, 4.585, 18.441], [-2.951, 7.193, 18.934], [-4.849, 1.581, 18.921], [-6.739, -3.971, 18.974], [-2.359, 8.844, 18.936], [-4.304, 3.258, 18.896], [-6.2, -2.314, 18.98], [-8.923, 0.843, 18.944], [-3.123, 1.946, 18.903], [-5.038, -3.604, 18.952], [-9.093, 1.84, 20.366], [-3.343, 2.94, 20.311], [-5.227, -2.62, 20.4], [-1.997, 6.848, 20.348], [-3.873, 1.283, 20.349], [-5.772, -4.291, 20.39], [-3.122, 8.184, 20.361], [-5.038, 2.577, 20.336], [-6.958, -2.982, 20.392], [-6.828, 0.025, 20.823], [-0.907, 1.037, 20.866], [-4.638, 5.789, 20.851], [-4.172, -1.707, 21.296], [-8.055, 2.699, 21.299], [-2.33, 3.858, 21.203], [-3.604, -0.039, 21.304], [-7.43, 4.334, 21.282], [-1.746, 5.503, 21.223], [-2.464, -1.37, 21.29], [-6.32, 3.0, 21.274], [-8.299, -2.497, 21.23]]}}], "notes_on_the_results": {"notes": ["the relaxation of cells 1 and 3 stopped before it had settled, so those values aren't a fully relaxed interface's", "the search could add or remove atoms at the chemical potentials given, as if from a reservoir, and the interface energy includes what that gained; had the two crystals been their only source, with pure elements left over, the same cells would give 1.53 J/m², or less if those elements reacted in turn"]}, "run_times": ["structure search with the learned potential PET-MAD, 3 runs (236 to 310 atoms): 1,637 to 1,645 s each on 16 vCPUs (AMD EPYC).", "r²SCAN relaxation in our DFT code, 3 runs (236 to 310 atoms): 3,319 to 5,219 s each on 16 vCPUs (Intel Xeon).", "r²SCAN single point in our DFT code (310 atoms): 1,685 s on 60 vCPUs (Intel Xeon).", "r²SCAN single point in our DFT code, 2 runs (236 to 237 atoms): 850 to 2,289 s each on 16 vCPUs (AMD EPYC, Intel Xeon)."]}